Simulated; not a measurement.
{"formula": "MgCd4S5", "space_group": "R3m", "property": "point defect", "of": {"defect": "N on S's site", "site": ["S", "3a", 0, 0, 0.3476]}, "method": {"name": "HSE06 supercell at one k-point, with the atoms held where r²SCAN+rVV10 left them after a search in PBEsol, and corrected for its size", "program": "VASP 6.6.1, with our DFT code for the band gap and the permittivities, and pydefect 0.10.1 for the correction", "known_error": "Only two deep acceptors' levels were checked, which were 0.06 and 0.13 eV deeper than measured; it binds localised holes less deeply than our study in r²SCAN, by up to 2 eV in the widest gaps."}, "notes": ["Only the nearest neighbours are listed, so longer bonds may be left out.", "The remaining notes are on the crystal's structure and ground state.", "The gap in r²SCAN+rVV10 is typically 20 to 30% too narrow, by our tests."], "structure": {"cell": {"a": 4.108, "c": 50.325}, "sites": [["Mg", "3a", 0, 0, 0], ["Cd", "3a", 0, 0, 0.2], ["Cd", "3a", 0, 0, 0.398], ["Cd", "3a", 0, 0, 0.6008], ["Cd", "3a", 0, 0, 0.7991], ["S", "3a", 0, 0, 0.1497], ["S", "3a", 0, 0, 0.3476], ["S", "3a", 0, 0, 0.5506], ["S", "3a", 0, 0, 0.7488], ["S", "3a", 0, 0, 0.9515]], "relaxed_in": "r²SCAN+rVV10", "starting_structure": "a calculated one from the Alexandria database"}, "values": {"host_band_gap_eV": 2.39, "stable_charges": [2, 1, -1], "transition_levels": [{"charges": "+2/+1", "above_valence_band_eV": 0.32, "below_conduction_band_eV": 2.07}, {"charges": "+1/-1", "above_valence_band_eV": 0.56, "below_conduction_band_eV": 1.83}]}, "ground_state": {"method": "r²SCAN+rVV10", "program": "our DFT code", "energy_above_hull_meV_per_atom": 16, "magnetic_order": "none"}, "notes_on_the_results": {"notes": ["Charges from +3 to −1 were calculated, in a supercell of 70 atoms whose images lie 10.9 Å apart. There, at one mean-value k-point, away from Γ, VASP relaxed 15 defect structures with PBEsol, and then, with r²SCAN+rVV10, the best at each charge that the defect held. A relaxation stops, often at its first step in the second functional, once it is predicted to gain under 4 meV more in the first or 8 meV in the second, and that gain is counted. One that runs out of steps may have up to 50 meV left. The size correction (after Kumagai and Oba) uses a static permittivity of 8.2 to 8.3 by axis. Of three sites it is on the one that is lowest at a charge of −1, by 0.29 and 0.32 eV in PBEsol. Its other charges were started only there, and on another site its levels may differ. Of the five sites that S has, only three were calculated.", "VASP then ran HSE06 on four of the defect's structures and on the perfect cell, with the atoms held. Those are the states that were stable in r²SCAN or might become so, and the hybrid hasn't tested any other charge. The valence-band top is the perfect cell's highest level, moved by r²SCAN's step from its k-point to the true top, and the gap of 2.4 eV is HSE06's by our DFT code.", "As the Fermi level rises through the gap, the defect's charge goes from +2 to +1, then −1. (+2/+1) lies 0.32 eV above the valence-band top and 2.07 eV below the conduction-band bottom. (+1/−1) lies 0.56 eV above the valence-band top and 1.83 eV below the conduction-band bottom. It takes more than one electron at once (negative U), and there the charge 0 lies 0.11 eV higher.", "Counting from the valence-band top, the study from r²SCAN+rVV10's energies, in the same gap, has (+2/0) unsettled at 0.22 eV; (0/−1) at 0.57 eV. That study's energy at a charge of 0 isn't plain r²SCAN's, whose self-interaction tends to spread a carrier. The trapped hole's energy is taken from its orbital, as calculated in the same structure without that carrier.", "At a charge of −1, it has 3 Mg at 2.04 Å and 1 Cd at 2.17 Å, where S had 3 Mg at 2.48 Å and 1 Cd at 2.54 Å. At a charge of +1, it has 1 S at 1.79 Å and 3 Mg at 2.13 Å, where S had 3 Mg at 2.48 Å and 1 Cd at 2.54 Å (of which 1 Cd is now 4.15 Å away), and lies 1.0 Å off the site, and one S atom has moved 1.3 Å towards the defect's site. At a charge of +2, with one unpaired electron and 86% of the atoms' spin on one N and one S, it has 1 S at 1.67 Å and 3 Mg at 2.22 to 2.26 Å, where S had 3 Mg at 2.48 Å and 1 Cd at 2.54 Å (of which 1 Cd is now 4.21 Å away), and lies 1.0 Å off the site, and one S atom has moved 1.5 Å towards the defect's site.", "With self-interaction taken out, the study in r²SCAN traps a hole 0.57 eV from the valence-band top, at a charge of 0. Methods can differ by half an eV or more on such a carrier, even on one structure."]}, "run_times": {"this_property": ["Our DFT code, r²SCAN single point, 2 runs (10 atoms): 7 s (49 k-points) and 14 s (196 k-points) on 4 vCPUs (AMD EPYC).", "Our DFT code, r²SCAN single point with band energies, 3 runs (10 atoms): from 8 s (49 k-points, bands at 3 k-points) to 14 s (49 k-points, bands at 28 k-points) on 4 vCPUs (AMD EPYC), summing to 35 s.", "Our DFT code, HSE06 single point (10 atoms, 49 k-points): 30 s on 16 vCPUs (AMD EPYC).", "Our DFT code, r²SCAN DFPT Γ-point phonons, permittivity and Born charges with their ground state (10 atoms, 100 k-points, further k-points of its own for the field's response): 67 s on 16 vCPUs (AMD EPYC).", "pydefect, finite-size charge corrections, 22 runs: 2 to 5 s each on 4 vCPUs, summing to 63 s.", "Its runs, timed or not, include those on the perfect crystal, and the semilocal search for the defect's structures."]}}